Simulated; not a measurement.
{"formula": "CuCdGaS3", "space_group": "Cm", "property": "point defect", "of": {"defect": "Cd on Cu's site"}, "method": {"name": "HSE06 supercell at one k-point, with the atoms held where r²SCAN left them after a search in PBEsol, and corrected for its size", "program": "VASP 6.6.1, with our DFT code for the band gap and the permittivities, and pydefect 0.10.1 for the correction", "known_error": "This sort of defect wasn't checked systematically, but donors' levels deeper than 0.1 eV were 0.3 eV from measured ones on average, and anion vacancies' 0.5 eV."}, "notes": ["Charges from +1 to −1 were calculated, in a supercell of 48 atoms whose images lie 9.5 Å apart. There, at one mean-value k-point, away from Γ, VASP relaxed eleven defect structures with PBEsol, and then, with r²SCAN, the best at each charge that the defect held. A relaxation stops, often at its first step in the second functional, once it is predicted to gain under 4 meV more in the first or 8 meV in the second, and that gain is counted. One that runs out of steps may have up to 50 meV left. The size correction (after Kumagai and Oba) uses a static permittivity of 9.8 to 11.1 by axis.", "Only the nearest neighbours are listed, so longer bonds may be left out.", "A shallow level's depth isn't the hybrid's own, since the model takes its mass and permittivity from the study in r²SCAN.", "The remaining notes are on the crystal's structure and ground state.", "r²SCAN puts Cu's and Ag's filled d levels too high, so such a compound's gap is typically 0.6 to 1.1 eV too narrow, and can close."], "caution": "Some of these results are doubtful; see the notes after them.", "structure": {"cell": {"a": 12.859, "b": 3.847, "c": 5.548, "beta": 115.39}, "sites": [["Cu", "2a", 0, 0, 0], ["Cd", "2a", 0.3315, 0, 0.3166], ["Ga", "2a", 0.6579, 0, 0.6318], ["S", "2a", 0.1497, 0, 0.87], ["S", "2a", 0.5075, 0, 0.2279], ["S", "2a", 0.8307, 0, 0.6121]], "relaxed_in": "r²SCAN", "starting_structure": "a calculated one, made by putting other elements into a structure from the Materials Project or the Crystallography Open Database and relaxing it with the learned potential PET-OMat"}, "values": {"host_band_gap_eV": 1.42, "stable_charges": [1, 0], "transition_levels": [{"charges": "+1/0", "above_valence_band_eV": 1.39, "below_conduction_band_eV": 0.02, "kind": "shallow donor"}]}, "ground_state": {"method": "r²SCAN", "program": "our DFT code", "energy_above_hull_meV_per_atom": 28, "magnetic_order": "none"}, "notes_on_the_results": {"notes": ["VASP then ran HSE06 on two of the defect's structures and on the perfect cell, with the atoms held. Those are the states that were stable in r²SCAN or might become so, and the hybrid hasn't tested any other charge. The valence-band top is the perfect cell's highest level, moved by r²SCAN's step from its k-point to the true top, and the gap of 1.4 eV is HSE06's by our DFT code.", "As the Fermi level rises through the gap, the defect's charge goes from +1 to 0. (+1/0) is shallow: no deeper state of its electron was found, and a hydrogen-like model with a calculated band mass of 0.16 free-electron masses binds it by roughly 0.021 eV. No negative state was found to be stable in the gap.", "Counting from the valence-band top, the study from r²SCAN's energies, in the same gap, has (+1/0) shallow, about 0.021 eV from the conduction-band bottom by a hydrogen-like model.", "At a charge of +1, it has 4 S at 2.49 to 2.55 Å, where Cu had 4 S at 2.28 to 2.33 Å.", "In HSE06 some of the charge is in a band at a charge of 0, so that state is left out.", "At a charge of −1 the extra electrons spread widely from each of the search's usual starting structures that settled in PBEsol, whose conduction band lies too low. So four distorted starting structures were relaxed again at a k-point where that band lies 0.20 eV higher. The lowest structure that kept those electrons localised was relaxed in r²SCAN at the usual k-point, and kept them there too.", "These further numbers aren't settled. A state at a charge of 0 isn't counted, since some of the charge is in a band. If it is counted, then by HSE06's own states, at +1 and 0, (+1/0) lies 0.91 eV inside the conduction band. The energy of so spread an electron depends on the cell. At its one k-point, the perfect crystal's lowest empty level lies 1.25 eV above the conduction-band bottom, and the electron gains up to 0.13 eV by exchange with itself."]}, "run_times": {"this_property": ["Our DFT code, r²SCAN single point (6 atoms, 64 k-points): 9 s on 4 vCPUs (AMD EPYC).", "Our DFT code, HSE06 single point with band energies (6 atoms, 135 k-points, bands at 1 k-point): 70 s on 16 vCPUs (AMD EPYC).", "Our DFT code, r²SCAN single point with band energies (6 atoms, 144 k-points, bands at 4 k-points): 10 s on 4 vCPUs (AMD EPYC).", "Our DFT code, r²SCAN DFPT Γ-point phonons, permittivity and Born charges with their ground state (6 atoms, 320 k-points, further k-points of its own for the field's response): 63 s on 16 vCPUs (AMD EPYC).", "pydefect, finite-size charge corrections, 15 runs: 2 to 3 s each on 4 vCPUs (AMD EPYC), summing to 34 s.", "Its runs, timed or not, include those on the perfect crystal, and the semilocal search for the defect's structures."]}}